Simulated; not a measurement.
{"series": "C2H4*, on the clean faces of conductors", "what_changes": "the face", "about": "These values are gathered from the members' own records, and the series may have further members that aren't given here. A pair of members is compared in the methods that have both. The methods disagree on it if two put it in opposite orders, each by more than any stated margin, and it's otherwise too close to tell if one is within that margin. Signs are counted likewise. A percentage is null where the mean size is within the margin. Agreement between methods doesn't show that they're right.", "quantities": [{"quantity": "the energy of C2H4(g) → C2H4*, in eV", "methods_and_checks": ["Plane-wave PAW DFT. rev-vdW-DF2 made the structures and vibrations, from starts that learned potentials proposed, and r²SCAN+rVV10, optB88-vdW and RPBE are single points on those structures. optB88-vdW is close kin to rev-vdW-DF2, so their agreement shows little, and RPBE has no dispersion, so it binds large fragments too weakly. A star marks what is adsorbed. Each fragment is alone in its cell on a clean face, where a film that grows is crowded and rough. Energies are electronic, with no zero-point energy unless they say so. Against 9 binding energies of H, O and small molecules on Ru, Rh and Ir, derived from measurements, the mean absolute error was 0.33 eV (29% of the mean size) in rev-vdW-DF2, 0.49 (43%) in r²SCAN+rVV10, 0.33 (29%) in optB88-vdW and 0.29 (25%) in RPBE. In rev-vdW-DF2, all of them were too strong. RPBE's error is mostly that of NH₃ and two alkanes, which it binds too weakly or not at all. In rev-vdW-DF2, 7 differences between them of over 0.2 eV (0.61 on average) were 25% off, and 100% had the right sign. So rev-vdW-DF2 missed our pass mark (0.2 eV and 25%, with differences under 50% off and 85% right in sign). Trends between faces are barely tested. No measured case had a halogen, a precursor or a large ligand, or was on Mo or a compound."], "members": [{"member": "Al₃Sc(111)", "rev-vdW-DF2": -0.99, "r²SCAN+rVV10": -1.14, "optB88-vdW": -0.96, "RPBE": -0.26}, {"member": "Al₃Ti(110)", "rev-vdW-DF2": -0.48, "r²SCAN+rVV10": -0.52, "optB88-vdW": -0.5, "RPBE": 0.17}, {"member": "C49-TiSi₂(021)", "rev-vdW-DF2": -1.18, "r²SCAN+rVV10": -1.41, "optB88-vdW": -1.13, "RPBE": -0.52}, {"member": "C54-TiSi₂(111)", "rev-vdW-DF2": -0.85, "r²SCAN+rVV10": -1.0, "optB88-vdW": -0.77, "RPBE": -0.13}, {"member": "C54-TiSi₂(131)", "rev-vdW-DF2": -1.35, "r²SCAN+rVV10": -1.51, "optB88-vdW": -1.31, "RPBE": -0.65}, {"member": "Co(0001)", "rev-vdW-DF2": -1.15, "r²SCAN+rVV10": -1.33, "optB88-vdW": -1.04, "RPBE": -0.28}, {"member": "CoAl(110)", "rev-vdW-DF2": -1.4, "r²SCAN+rVV10": -1.69, "optB88-vdW": -1.25, "RPBE": -0.61}, {"member": "CoSi(100)", "rev-vdW-DF2": -1.32, "r²SCAN+rVV10": -1.47, "optB88-vdW": -1.27, "RPBE": -0.69}, {"member": "CoSi₂(110)", "rev-vdW-DF2": -1.42, "r²SCAN+rVV10": -1.61, "optB88-vdW": -1.48, "RPBE": -0.85}, {"member": "CoSi₂(111)", "rev-vdW-DF2": -0.76, "r²SCAN+rVV10": -1.09, "optB88-vdW": -0.63, "RPBE": -0.1}, {"member": "CsCl-type RuSi(110)", "rev-vdW-DF2": -0.98, "r²SCAN+rVV10": -1.08, "optB88-vdW": -0.92, "RPBE": -0.29}, {"member": "Cu(111)", "rev-vdW-DF2": -0.43, "r²SCAN+rVV10": -0.66, "optB88-vdW": -0.43, "RPBE": 0.23}, {"member": "D0₂₃-ZrAl₃(110)", "rev-vdW-DF2": -1.03, "r²SCAN+rVV10": -1.08, "optB88-vdW": -1.08, "RPBE": -0.55}, {"member": "HfN(100)", "rev-vdW-DF2": -0.98, "r²SCAN+rVV10": -1.46, "optB88-vdW": -1.14, "RPBE": -0.53}, {"member": "HfSi(210)", "rev-vdW-DF2": -0.83, "r²SCAN+rVV10": -0.89, "optB88-vdW": -0.85, "RPBE": -0.27}, {"member": "Ir(100)", "rev-vdW-DF2": -1.68, "r²SCAN+rVV10": -1.92, "optB88-vdW": -1.63, "RPBE": -0.92}, {"member": "Ir(111)", "rev-vdW-DF2": -1.39, "r²SCAN+rVV10": -1.6, "optB88-vdW": -1.35, "RPBE": -0.61}, {"member": "Ir(211)", "rev-vdW-DF2": -2.01, "r²SCAN+rVV10": -2.26, "optB88-vdW": -1.94, "RPBE": -1.32}, {"member": "IrSi(011)", "rev-vdW-DF2": -1.16, "r²SCAN+rVV10": -1.43, "optB88-vdW": -1.08, "RPBE": -0.47}, {"member": "MnP-type RhSi(011)", "rev-vdW-DF2": -1.03, "r²SCAN+rVV10": -1.18, "optB88-vdW": -1.08, "RPBE": -0.53}, {"member": "Mo(110)", "rev-vdW-DF2": -1.79, "r²SCAN+rVV10": -2.04, "optB88-vdW": -1.66, "RPBE": -0.95}, {"member": "Mo(111)", "rev-vdW-DF2": -1.56, "r²SCAN+rVV10": -1.79, "optB88-vdW": -1.48, "RPBE": -0.8}, {"member": "Mo(321)", "rev-vdW-DF2": -1.82, "r²SCAN+rVV10": -2.09, "optB88-vdW": -1.61, "RPBE": -0.79}, {"member": "Mo₃Si(110)", "rev-vdW-DF2": -0.81, "r²SCAN+rVV10": -0.88, "optB88-vdW": -0.76, "RPBE": -0.15}, {"member": "Mo₅Si₃(110)", "rev-vdW-DF2": -1.45, "r²SCAN+rVV10": -1.62, "optB88-vdW": -1.42, "RPBE": -0.92}, {"member": "NbSi₂(10-12)", "rev-vdW-DF2": -1.16, "r²SCAN+rVV10": -1.36, "optB88-vdW": -1.1, "RPBE": -0.48}, {"member": "Ni(111)", "rev-vdW-DF2": -1.1, "r²SCAN+rVV10": -1.29, "optB88-vdW": -1.01, "RPBE": -0.24}, {"member": "NiAl(100)", "rev-vdW-DF2": -1.8, "r²SCAN+rVV10": -1.92, "optB88-vdW": -1.85, "RPBE": -1.25}, {"member": "NiAl(110)", "rev-vdW-DF2": -0.49, "r²SCAN+rVV10": -0.65, "optB88-vdW": -0.44, "RPBE": 0.11}, {"member": "NiSi₂(111)", "rev-vdW-DF2": -1.13, "r²SCAN+rVV10": -1.31, "optB88-vdW": -1.15, "RPBE": -0.57}, {"member": "Ni₂Al₃(10-11)", "rev-vdW-DF2": -1.66, "r²SCAN+rVV10": -1.77, "optB88-vdW": -1.71, "RPBE": -1.17}, {"member": "Pt(111)", "rev-vdW-DF2": -1.49, "r²SCAN+rVV10": -1.76, "optB88-vdW": -1.46, "RPBE": -0.72}, {"member": "PtSi(011)", "rev-vdW-DF2": -1.8, "r²SCAN+rVV10": -2.14, "optB88-vdW": -1.76, "RPBE": -1.32}, {"member": "Rh(100)", "rev-vdW-DF2": -1.43, "r²SCAN+rVV10": -1.67, "optB88-vdW": -1.4, "RPBE": -0.66}, {"member": "Rh(111)", "rev-vdW-DF2": -1.26, "r²SCAN+rVV10": -1.49, "optB88-vdW": -1.23, "RPBE": -0.51}, {"member": "Rh(211)", "rev-vdW-DF2": -1.63, "r²SCAN+rVV10": -1.88, "optB88-vdW": -1.56, "RPBE": -0.93}, {"member": "RhAl(110)", "rev-vdW-DF2": -1.1, "r²SCAN+rVV10": -1.27, "optB88-vdW": -1.03, "RPBE": -0.45}, {"member": "Ru(0001)", "rev-vdW-DF2": -1.45, "r²SCAN+rVV10": -1.72, "optB88-vdW": -1.28, "RPBE": -0.53}, {"member": "Ru(10-11)", "rev-vdW-DF2": -1.64, "r²SCAN+rVV10": -1.9, "optB88-vdW": -1.51, "RPBE": -0.77}, {"member": "Ru(10-15)", "rev-vdW-DF2": -1.78, "r²SCAN+rVV10": -2.03, "optB88-vdW": -1.71, "RPBE": -1.1}, {"member": "RuAl(100)", "rev-vdW-DF2": -0.94, "r²SCAN+rVV10": -0.81, "optB88-vdW": -1.02, "RPBE": -0.5}, {"member": "RuAl(110)", "rev-vdW-DF2": -1.37, "r²SCAN+rVV10": -1.56, "optB88-vdW": -1.26, "RPBE": -0.63}, {"member": "ScSi(010)", "rev-vdW-DF2": -0.91, "r²SCAN+rVV10": -1.02, "optB88-vdW": -0.96, "RPBE": -0.35}, {"member": "TaSi₂(10-12)", "rev-vdW-DF2": -1.06, "r²SCAN+rVV10": -1.29, "optB88-vdW": -1.0, "RPBE": -0.36}, {"member": "TiN(100)", "rev-vdW-DF2": -0.44, "r²SCAN+rVV10": -0.54, "optB88-vdW": -0.5, "RPBE": 0.15}, {"member": "TiSi(210)", "rev-vdW-DF2": -0.77, "r²SCAN+rVV10": -0.85, "optB88-vdW": -0.72, "RPBE": 0.0}, {"member": "Ti₅Si₃(0001)", "note": "It has no spin in r²SCAN+rVV10, which would make the slab a stronger magnet. Its energy includes rev-vdW-DF2's change with spin less the clean slab's, of -0.02 eV. It had the program's warning on its electronic state: unconfirmed state.", "rev-vdW-DF2": -1.95, "r²SCAN+rVV10": -2.11, "optB88-vdW": -1.86, "RPBE": -1.07}, {"member": "W(110)", "rev-vdW-DF2": -1.88, "r²SCAN+rVV10": -2.23, "optB88-vdW": -1.7, "RPBE": -1.05}, {"member": "ZrSi₂(021)", "rev-vdW-DF2": -1.25, "r²SCAN+rVV10": -1.45, "optB88-vdW": -1.18, "RPBE": -0.53}, {"member": "hexagonal MoSi₂(10-11)", "rev-vdW-DF2": -1.44, "r²SCAN+rVV10": -1.69, "optB88-vdW": -1.39, "RPBE": -0.89}, {"member": "tetragonal MoSi₂(110)", "rev-vdW-DF2": -1.25, "r²SCAN+rVV10": -1.44, "optB88-vdW": -1.14, "RPBE": -0.36}, {"member": "tetragonal MoSi₂(112)", "rev-vdW-DF2": -1.32, "r²SCAN+rVV10": -1.52, "optB88-vdW": -1.29, "RPBE": -0.71}, {"member": "tetragonal WSi₂(112)", "rev-vdW-DF2": -1.39, "r²SCAN+rVV10": -1.61, "optB88-vdW": -1.36, "RPBE": -0.78}, {"member": "β-Mo₂N(001)", "rev-vdW-DF2": -1.53, "r²SCAN+rVV10": -1.69, "optB88-vdW": -1.41, "RPBE": -0.49}, {"member": "γ-TiAl(110)", "rev-vdW-DF2": -0.31, "r²SCAN+rVV10": -0.42, "optB88-vdW": -0.23, "RPBE": 0.53}, {"member": "δ-Ni₂Si(100)", "rev-vdW-DF2": -1.36, "r²SCAN+rVV10": -1.53, "optB88-vdW": -1.32, "RPBE": -0.79}, {"member": "ε-TaN(10-11)", "rev-vdW-DF2": -2.06, "r²SCAN+rVV10": -2.36, "optB88-vdW": -2.05, "RPBE": -1.3}, {"member": "η₂-CuAl(001)", "rev-vdW-DF2": -1.38, "r²SCAN+rVV10": -1.38, "optB88-vdW": -1.48, "RPBE": -0.81}, {"member": "θ-CuAl₂(001)", "rev-vdW-DF2": -1.19, "r²SCAN+rVV10": -1.44, "optB88-vdW": -1.24, "RPBE": -0.69}, {"member": "θ-CuAl₂(101)", "rev-vdW-DF2": -0.51, "r²SCAN+rVV10": -0.61, "optB88-vdW": -0.55, "RPBE": 0.09}], "agreement": {"margin": 0.05, "all methods but RPBE": {"on_each_member's_sign": {"agree": 60, "disagree": 0}, "on_each_pair's_order": {"agree": 1497, "disagree": 75, "too_close_to_tell": 198}}, "all methods": {"on_each_member's_sign": {"agree": 53, "disagree": 6, "too_close_to_tell": 1}, "on_each_pair's_order": {"agree": 1394, "disagree": 156, "too_close_to_tell": 220}}, "r²SCAN+rVV10 against rev-vdW-DF2": {"on_each_member's_sign": {"agree": 60, "disagree": 0}, "on_each_pair's_order": {"agree": 1569, "disagree": 21, "too_close_to_tell": 180}, "mean_difference": -0.19, "mean_absolute_difference_as_percent_of_the_mean_size": 15.5, "mean_absolute_difference_in_changes_between_members_as_percent_of_their_mean_size": 21.3}, "optB88-vdW against rev-vdW-DF2": {"on_each_member's_sign": {"agree": 60, "disagree": 0}, "on_each_pair's_order": {"agree": 1549, "disagree": 19, "too_close_to_tell": 202}, "mean_difference": 0.0408, "mean_absolute_difference_as_percent_of_the_mean_size": 5.6, "mean_absolute_difference_in_changes_between_members_as_percent_of_their_mean_size": 16.7}, "RPBE against rev-vdW-DF2": {"on_each_member's_sign": {"agree": 53, "disagree": 6, "too_close_to_tell": 1}, "on_each_pair's_order": {"agree": 1451, "disagree": 91, "too_close_to_tell": 228}, "mean_difference": 0.686, "mean_absolute_difference_as_percent_of_the_mean_size": 54.8, "mean_absolute_difference_in_changes_between_members_as_percent_of_their_mean_size": 32.7}}}]}